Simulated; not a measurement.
{"property": "segregation of a dopant, solute or vacancy to a planar fault", "host": "Ru", "host_structure": "fcc", "fault": "intrinsic stacking fault on (1 1 1)", "guest": "Mn on a site of Ru", "series": ["Guests on sites of Ru at the intrinsic stacking fault on (1 1 1) in fcc Ru"], "definition": "A segregation energy is that of the cell with the guest at a site, less that with it at the reference, 12.0 Å from the fault's middle. A negative one means that the fault binds the guest.", "method": "r²SCAN, with plane waves and PAW, in a fixed periodic cell of 132 sites, in which the faults lie 24 Å apart and the guest 9.3 Å from its images. The learned potential PET-MAD, which knows no charge, relaxed 15 starts, with the guest or its neighbours pushed off each site. r²SCAN relaxed every atom, from each ideal site, keeping each start's symmetry. The plane waves faded out smoothly about a cutoff of 480 eV, with Gaussian smearing of 0.2 eV, and energies are taken to zero width. It was relaxed on 4×4×1 k-points, and its energy is on 7×7×2. The DFT code's search for lower electronic states ran on each final structure, on the coarser mesh, and included magnetic ones. PBEsol and RPBE repeated the main sites as single points on r²SCAN's structures, at 360 and 360 eV. The structures were scaled by 0.996 for PBEsol and 1.012 for RPBE, which brings the pure host to that functional's own volume. There is no spin–orbit coupling, and no vibration or temperature. Neighbours are listed out to 3.27 Å, or to 1.22 times the nearest one's distance if that is more.", "known_errors": "No segregation energy has been checked directly. The changes that they imply in an intrinsic fault's energy missed their check against four measured alloys of Cu and Ag, with 5 to 10% of solute: all fell, as measured, but the median error was 75% (8 mJ/m²), and the three of Cu fell too far. Wider or longer cells, or denser k-meshes, moved the energies of ten substitutional solutes in nonmagnetic elemental metals by 0.005 eV (5%) on average, and at most by 0.02. Larger cells weren't tried in compounds. A search with three times the starts and no symmetry changed one of 13 cases drawn at random, none of them an interstitial, by over 0.01 eV. That was Ni in TiN, by 0.06, which can leave its site in several directions. A metal's expansion is an estimate, corrected by the finer mesh's stress and a guessed stiffness, and can differ by 0.05 Å from its relaxed structure's.", "doubts": ["Some of these results are doubtful; see the notes after them."], "segregation_energy_on_the_site_nearest_the_fault's_middle_eV": {"r2SCAN": 0.196, "PBEsol": -0.028, "RPBE": 0.096}, "agreement": "The methods disagree on the sign. They span 0.224, or 210% of their mean size.", "lowest_site_near_the_fault": {"height_ang": -5.42, "segregation_energy_eV": {"r2SCAN": -0.057, "PBEsol": -0.024, "RPBE": -0.037}}, "sites": [{"height_ang": -1.05, "segregation_energy_eV": {"r2SCAN": 0.196, "PBEsol": -0.028, "RPBE": 0.096}, "r2SCAN": {"without_the_guest": {"stacking": "hexagonal", "neighbours_ang": "3 Ru at 2.613, 3 Ru at 2.658, 6 Ru at 2.677", "bader_charge_e": 0.01}, "neighbours_ang": "3 Ru at 2.624, 9 Ru at 2.672", "move_off_the_site_ang": 0.01, "bader_charge_e": 0.69, "moment_muB": 3.04, "segregation_on_the_coarser_mesh_eV": 0.184}}, {"height_ang": -3.22, "segregation_energy_eV": {"r2SCAN": 0.039, "PBEsol": 0.009, "RPBE": 0.027}, "r2SCAN": {"without_the_guest": {"stacking": "cubic", "neighbours_ang": "3 Ru at 2.658, 6 Ru at 2.677, 3 Ru at 2.695", "bader_charge_e": -0.01}, "neighbours_ang": "3 Ru at 2.677, 3 Ru at 2.687, 6 Ru at 2.694", "move_off_the_site_ang": 0.03, "bader_charge_e": 0.7, "moment_muB": 3.24, "segregation_on_the_coarser_mesh_eV": 0.061}}, {"height_ang": -5.42, "segregation_energy_eV": {"r2SCAN": -0.057, "PBEsol": -0.024, "RPBE": -0.037}, "r2SCAN": {"without_the_guest": {"stacking": "cubic", "neighbours_ang": "3 Ru at 2.666, 6 Ru at 2.677, 3 Ru at 2.695", "bader_charge_e": 0.0}, "neighbours_ang": "9 Ru at 2.693, 3 Ru at 2.708", "move_off_the_site_ang": 0.01, "bader_charge_e": 0.72, "moment_muB": 3.31, "segregation_on_the_coarser_mesh_eV": -0.057}}, {"height_ang": -9.79, "segregation_energy_eV": {"r2SCAN": -0.007}, "r2SCAN": {"without_the_guest": {"stacking": "cubic", "neighbours_ang": "9 Ru at 2.677, 3 Ru at 2.682", "bader_charge_e": 0.0}, "neighbours_ang": "12 Ru at 2.695", "move_off_the_site_ang": 0.0, "bader_charge_e": 0.71, "moment_muB": 3.29, "segregation_on_the_coarser_mesh_eV": -0.019}}, {"height_ang": -11.97, "role": "the reference", "stands_at_eV": 0.0, "r2SCAN": {"without_the_guest": {"stacking": "cubic", "neighbours_ang": "12 Ru at 2.677", "bader_charge_e": 0.0}, "neighbours_ang": "12 Ru at 2.693", "move_off_the_site_ang": 0.0, "bader_charge_e": 0.71, "moment_muB": 3.27}}], "change_in_the_fault's_energy_for_each_percent_of_those_sites_mJ_per_m2": {"about": "It's an estimate for dilute guests spread at random, with no segregation. One part sums the energies on the 6 atomic planes of Ru nearest the fault, and is uncertain by about 1.1, from the reference alone. The other is from the fault's own stress, as each per cent changes the lattice by −0%, taken as alike along all axes.", "r2SCAN": 9.2, "its_parts": {"from_the_sites": 9.2, "from_the_lattice": 0.0}}, "relaxation_volume_at_the_reference_from_the_cell's_pressure_r2SCAN_ang3": 0.0, "clean_fault_r2SCAN": {"energy_mJ_per_m2": -611, "expansion_along_the_normal_ang": -0.1, "volume_for_each_site_ang3": 13.51}, "perfect_crystal_r2SCAN": {"space_group": "Fm-3m (225)", "unstrained_cell_to_which_the_indices_refer": {"a_ang": 3.786, "b_ang": 3.786, "c_ang": 3.786, "alpha": 90.0, "beta": 90.0, "gamma": 90.0}, "bulk_modulus_at_fixed_shape_and_sites_GPa": 332}, "structures_r2SCAN": {"about": "The atoms are those nearest the guest, in Å from it, with z along the fault's normal.", "cell_ang": [[8.031, -4.636, 0.0], [0.0, 9.273, 0.0], [0.0, 0.0, 23.945]], "at_a_height_of_-1.05_ang": ["Mn 0.000 0.000 0.000", "Ru 1.331 0.769 2.127", "Ru 0.000 -1.537 2.127", "Ru -1.331 0.769 2.127", "Ru 1.332 2.315 0.009", "Ru 2.671 -0.004 0.009", "Ru -1.339 -2.311 0.009", "Ru 1.339 -2.311 0.009", "Ru -2.671 -0.004 0.009", "Ru -1.332 2.315 0.009", "Ru 1.350 0.779 -2.173", "Ru 0.000 -1.559 -2.173", "Ru -1.350 0.779 -2.173", "Ru -2.674 -1.544 2.115", "Ru 2.674 -1.544 2.115", "Ru 0.000 3.088 2.115", "Ru -2.673 -1.543 -2.148", "Ru 2.673 -1.543 -2.148", "Ru 0.000 3.087 -2.148", "Ru 0.000 0.000 4.268", "Ru 2.677 3.090 2.116", "Ru 4.014 0.773 2.116", "Ru -1.338 -3.863 2.116", "Ru 1.338 -3.863 2.116", "Ru -4.014 0.773 2.116", "Ru -2.677 3.090 2.116", "Ru 2.678 3.085 -2.151", "Ru 4.011 0.777 -2.151", "Ru -1.333 -3.862 -2.151", "Ru 1.333 -3.862 -2.151"], "at_the_reference": ["Mn 0.000 0.000 0.000", "Ru 1.346 2.331 0.000", "Ru 2.692 0.000 0.000", "Ru -1.346 -2.331 0.000", "Ru 1.346 -2.331 0.000", "Ru -2.692 0.000 0.000", "Ru -1.346 2.331 0.000", "Ru 1.349 0.779 -2.198", "Ru -1.349 -0.779 2.198", "Ru 1.349 -0.779 2.198", "Ru 0.000 -1.557 -2.198", "Ru 0.000 1.557 2.198", "Ru -1.349 0.779 -2.198", "Ru 2.667 1.540 2.176", "Ru -2.667 -1.540 -2.176", "Ru 0.000 -3.080 2.176", "Ru 2.667 -1.540 -2.176", "Ru -2.667 1.540 2.176", "Ru 0.000 3.080 -2.176", "Ru -4.010 -0.775 2.187", "Ru 2.676 3.085 -2.187", "Ru -2.676 -3.085 2.187", "Ru 4.010 0.775 -2.187", "Ru -1.334 -3.860 -2.187", "Ru 2.676 -3.085 2.187", "Ru 1.334 -3.860 -2.187", "Ru 4.010 -0.775 2.187", "Ru -4.010 0.775 -2.187", "Ru -1.334 3.860 2.187", "Ru -2.676 3.085 -2.187"]}, "notes_on_the_results": {"doubts": ["In PBEsol the largest moments at the main sites are 2.28, 1.27, 2.15 and 2.37 μB, unlike r²SCAN's, so its energies are of another magnetic state."]}, "run_times": ["r²SCAN relaxation of the perfect crystal, in the DFT code (1 atoms): 14 s on 8 vCPUs (AMD EPYC).", "r²SCAN relaxation of a fault, with single points of it and of the perfect crystal, in the DFT code (11 atoms): 246 s on 16 vCPUs (AMD EPYC).", "a search of a guest's sites and forms on the learned potential PET-MAD (132 atoms): 58 s on 16 vCPUs (AMD EPYC).", "r²SCAN runs of the wide cell without a guest, in the DFT code, 2 runs (132 atoms): 107 to 422 s each on 16 vCPUs (AMD EPYC, Intel Xeon).", "r²SCAN relaxation and single point of a guest at one site, in the DFT code, 5 runs (132 atoms): 776 to 3,603 s each on 16 vCPUs (AMD EPYC, AMD EPYC 9755, Intel Xeon).", "PBEsol search for the perfect crystal's volume, in the DFT code (1 atoms): 8 s on 8 vCPUs (AMD EPYC).", "PBEsol single points on r²SCAN's structures, in the DFT code, 4 runs (132 atoms): 483 to 1,000 s each on 16 vCPUs (Intel Xeon 6975P-C).", "RPBE search for the perfect crystal's volume, in the DFT code (1 atoms): 7 s on 8 vCPUs (AMD EPYC).", "RPBE single points on r²SCAN's structures, in the DFT code, 4 runs (132 atoms): 406 to 1,389 s each on 16 vCPUs (Intel Xeon 6975P-C, Intel Xeon Platinum 8488C)."]}